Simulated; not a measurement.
{"formula": "ZrTi5Sn3", "space_group": "P6_3/mcm", "property": "orbital make-up of the electronic states", "method": {"name": "r²SCAN, with Löwdin's projections of the states", "program": "our DFT code", "known_error": "In our tests on 61 crystals, our DFT code and VASP agreed within 0.05 eV on a centre and 1 point on a share nine times in ten, but another choice of orbitals often changes a share by 10 to 60% of itself, and typically moves a centre by 0.1 eV, or by 0.3 for an early metal's d and 0.7 for a metal's p."}, "notes": ["Our DFT code projects the states on free atoms' orbitals, made orthogonal by Löwdin's method, and our own script averages over energy, so counts and shares are approximate.", "A shell's centre is the mean energy of the middle 80% of its filled states, over all its element's atoms, and its marks are the means around their 10% and 90% points. Its count includes its share of the bonds, so a formally empty shell has one too.", "Energies are from the Fermi level, and states are counted down to −17 eV. A shell may have gaps between its marks, so its centre is a mean and needn't be a level. Weight in a distant band can pull a mark far out, and the centre too.", "Densities of states are of both spins, and are converged to about 5%, except beside narrow peaks and in dips. Those at the Fermi level are averaged over about 0.1 eV, so beside a steep edge they take in its tail.", "The rest of the states lies in shells that aren't named, such as most elements' outer s, or in no orbital, as between the atoms. Most metals' empty p shells aren't projected on, so their neighbours' counts and shares take in part of that weight.", "These states are calculated without spin–orbit coupling, which would split Sn 5p.", "The remaining notes are on the crystal's structure and ground state.", "r²SCAN can give a metal moments that are too large, or that the real one lacks, and can choose the wrong order."], "caution": "The crystal's structure or ground state is in some doubt; see the notes after the results.", "values": {"filled_shells": {"Zr 4d": {"electrons_per_atom": 3.3, "centre_eV": -1.77, "lower_mark_eV": -4.9, "upper_mark_eV": -0.5}, "Ti 3d": {"electrons_per_atom": 3.0, "centre_eV": -1.4, "lower_mark_eV": -3.9, "upper_mark_eV": -0.4}, "Sn 5s": {"electrons_per_atom": 1.3, "centre_eV": -8.28, "lower_mark_eV": -9.3, "upper_mark_eV": -6.0}, "Sn 5p": {"electrons_per_atom": 3.2, "centre_eV": -3.11, "lower_mark_eV": -4.9, "upper_mark_eV": -1.7}}, "states_at_the_fermi_level_per_eV_per_atom": 0.099, "mean_states_per_eV_per_atom_in_ranges_from_the_fermi_level": {"−1.5 to 0 eV": 0.88, "−0.3 to 0 eV": 0.39, "0 to 0.3 eV": 0.37, "0 to 1.5 eV": 1.06}, "shares_at_the_fermi_level_percent": {"Ti 3d": 77, "Zr 4d": 10, "Sn 5p": 5, "Sn 5s": 1, "the rest": 8}, "states_at_the_fermi_level_per_eV_per_atom_of_its_element": {"Zr 4d": 0.085, "Ti 3d": 0.14, "Sn 5s": 0.002, "Sn 5p": 0.014}}, "structure": {"cell": {"a": 8.298, "c": 5.711}, "sites": [["Zr", "2b", 0, 0, 0], ["Ti", "4d", "1/3", "2/3", 0], ["Ti", "6g", 0.3349, 0, 0.25], ["Sn", "6g", 0.663, 0, 0.25]], "relaxed_in": "r²SCAN", "starting_structure": "a calculated one from the Alexandria database"}, "ground_state": {"method": "r²SCAN", "program": "our DFT code", "energy_above_hull_meV_per_atom": 34, "magnetic_order": "antiferromagnetic"}, "notes_on_the_results": {"notes": ["Within 1.5 eV of the Fermi level the density of states, per eV and atom and averaged over about 0.1 eV, is highest (1.59) at −0.45 eV. It stays above half of that from −1.08 to −0.28 eV. Within 1.5 eV of the Fermi level it is lowest (0.099) at the Fermi level.", "The remaining notes are on the crystal's structure and ground state.", "In its magnetic order, a distortion shifts atoms by up to 0.02 Å, which is averaged out in the structure that is given."]}, "run_times": {"this_property": ["Our DFT code, r²SCAN single point with density of states (36 atoms, 75 k-points, 486-point k-mesh for the density of states, spin-polarised): 13 min on 16 vCPUs (Intel Xeon)."]}}